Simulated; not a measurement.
{"formula": "MgTi", "space_group": "Pmmn", "property": "orbital make-up of the electronic states", "method": {"name": "r²SCAN, with Löwdin's projections of the states", "program": "our DFT code", "known_error": "In our tests on 61 crystals, our DFT code and VASP agreed within 0.05 eV on a centre and 1 point on a share nine times in ten, but another choice of orbitals often changes a share by 10 to 60% of itself, and typically moves a centre by 0.1 eV, or by 0.3 for an early metal's d and 0.7 for a metal's p."}, "notes": ["Our DFT code projects the states on free atoms' orbitals, made orthogonal by Löwdin's method, and our own script averages over energy, so counts and shares are approximate.", "A shell's centre is the mean energy of the middle 80% of its filled states, over all its element's atoms, and its marks are the means around their 10% and 90% points. Its count includes its share of the bonds, so a formally empty shell has one too.", "Energies are from the Fermi level, and states are counted down to −17 eV. A shell may have gaps between its marks, so its centre is a mean and needn't be a level. Weight in a distant band can pull a mark far out, and the centre too.", "Densities of states are of both spins, and are converged to about 5%, except beside narrow peaks and in dips. Those at the Fermi level are averaged over about 0.1 eV, so beside a steep edge they take in its tail.", "The rest of the states lies in shells that aren't named, such as most elements' outer s, or in no orbital, as between the atoms. Most metals' empty p shells aren't projected on, so their neighbours' counts and shares take in part of that weight.", "The remaining notes are on the crystal's structure and ground state.", "r²SCAN can give a metal moments that are too large, or that the real one lacks, and can choose the wrong order."], "caution": "The crystal's structure or ground state is in some doubt; see the notes after the results.", "values": {"filled_shells": {"Ti 3d": {"electrons_per_atom": 3.0, "centre_eV": -1.14, "lower_mark_eV": -2.3, "upper_mark_eV": -0.3}}, "states_at_the_fermi_level_per_eV_per_atom": 0.49, "mean_states_per_eV_per_atom_in_ranges_from_the_fermi_level": {"−1.5 to 0 eV": 0.97, "−0.3 to 0 eV": 0.65, "0 to 0.3 eV": 0.49, "0 to 1.5 eV": 0.95}, "shares_at_the_fermi_level_percent": {"Ti 3d": 72, "the rest": 28}, "states_at_the_fermi_level_per_eV_per_atom_of_its_element": {"Ti 3d": 0.7}}, "structure": {"origin_choice": 2, "cell": {"a": 2.93, "b": 4.883, "c": 10.955}, "sites": [["Mg", "2a", 0.25, 0.25, 0.0591], ["Mg", "2b", 0.25, 0.75, 0.211], ["Ti", "2a", 0.25, 0.25, 0.5409], ["Ti", "2b", 0.25, 0.75, 0.6785]], "relaxed_in": "r²SCAN", "starting_structure": "a calculated one from the Open Quantum Materials Database"}, "ground_state": {"method": "r²SCAN", "program": "our DFT code", "energy_above_hull_meV_per_atom": 55, "magnetic_order": "antiferromagnetic", "kind_of_order_is_decided_in_this_method": false}, "notes_on_the_results": {"notes": ["Within 1.5 eV of the Fermi level the density of states, per eV and atom and averaged over about 0.1 eV, is highest (1.36) at +1.15 eV. Within 1.5 eV of the Fermi level it is lowest (0.47) at +0.05 eV.", "The remaining notes are on the crystal's structure and ground state.", "Another structure of this formula, one from Alexandria in space group Cmme, lies 27 meV per atom below the crystal.", "The magnetic order is undecided, since the lowest states are too close to rank with confidence.", "In its magnetic order, a distortion shifts atoms by up to 0.03 Å, which is averaged out in the structure that is given."]}, "run_times": {"this_property": ["Our DFT code, r²SCAN single point with density of states (32 atoms, 100 k-points, 486-point k-mesh for the density of states, spin-polarised): 10 min on 16 vCPUs (Intel Xeon)."]}}